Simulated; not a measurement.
{"material": "amorphous Si₄₄Al₂₇B₂₁P₈ oxide", "family": "silicate glasses and oxynitrides", "design": {"base": "Si", "second": "Al", "second_percent": 27, "third": "B", "third_percent": 21, "fourth": "P", "fourth_percent": 8, "nitrogen": 0}, "nominal_atomic_percent": {"Al": 9.64, "B": 7.5, "O": 64.29, "P": 2.86, "Si": 15.71}, "method": "One cell of this glass, which learned potentials quenched from the melt and DFT then relaxed. One cell's values scatter about the glass's. Springs kept the hot anions from pairing. So fast a quench leaves more disorder than a real glass has, and the composition may really crystallise or unmix. VASP then calculated the cells in r²SCAN+rVV10 at one k-point, without spin. A cell counts as relaxed if no force is over 0.15 eV/Å. A learned potential proposes how the ions follow a strain or a field, and directions in which it slides are pinned. That can leave one cell's modulus a fifth too high. The moduli are Voigt's averages, an upper bound. Neighbours are counted within 1.32 times the cation's usual distance to its three nearest anions, and their means are over the cations. The mean bond length averages each kind of bond's median. The formation energy is from the elements' crystals and molecules, whose runs had their own cutoff and k-meshes, with no correction. The electrons' responses are plain r²SCAN's. The spectrum is of independent electrons on a finer mesh, with the empty bands raised by HSE06's shift. Tauc's line is fitted where α is 30,000 to 200,000 per cm, and no gap is given where it ends well below the cells' lowest transitions. The index is at 633 nm, from ε∞ in a finite field, with that spectrum's dispersion.", "check_against_measurements": {"summary": "Against measurements on dense films and bulk glasses of oxides and oxynitrides, this method's mean error, and its root-mean-square error in a change, were: density 1% low and 5% (45 cases); Young's modulus 18% low and 21% (29 cases); index 1% high and 3% (34 cases); dielectric constant κ 3% low and 37% (76 cases); Tauc gap 13% low and 23% (31 cases, and 1 with no value). Over amorphous materials of all sorts, they were 1% high and 2% for 50 bond lengths, and 1% high and 13% for 53 coordination numbers. No formation energy or thermal conductivity was compared.", "properties": {"density": {"bar": "met", "least_change_taken_as_resolved": "12%"}, "Young's modulus": {"bar": "missed, with an error in a change of 21% (23% among films), against a bar of 11% and 64% for predicting no change", "least_change_taken_as_resolved": "26%"}, "refractive index": {"bar": "missed, with an error in a change of 4.1% among films, against a bar of 3.5% and 19% for predicting no change", "least_change_taken_as_resolved": "7%"}, "dielectric constant κ": {"bar": "missed, with an error in a change of 37% (45% among films), against a bar of 15% and 90% for predicting no change", "least_change_taken_as_resolved": "57%"}, "Tauc gap": {"bar": "missed, with an error in a change of 23%, against a bar of 9% and 39% for predicting no change", "least_change_taken_as_resolved": "26%"}, "mean bond length": {"bar": "missed, with an error in a change of 2.7% among films, against a bar of 2% and 22% for predicting no change", "least_change_taken_as_resolved": "4%"}, "mean coordination number": {"bar": "missed, with an error in a change of 13% (15% among films), against a bar of 10% and 69% for predicting no change", "least_change_taken_as_resolved": "17%"}}}, "caution": "Some of these results are doubtful; see the notes after them.", "atoms_in_the_cell": {"Al": 10, "B": 7, "O": 65, "P": 3, "Si": 16}, "density_g_per_cm3": 2.295, "youngs_modulus_gpa": 60.451, "mean_coordination": 3.917, "mean_bond_length_angstrom": 1.619, "formation_energy_ev_per_atom": -2.883, "static_dielectric_constant": 4.6, "refractive_index": 1.49, "tauc_gap_ev": 7.402, "bulk_modulus_gpa": 41.484, "shear_modulus_gpa": 24.043, "electronic_dielectric_constant": 2.196, "hse06_gap_between_levels_at_gamma_ev": 6.506, "failures": [], "structure_from_the_learned_potential": {"cubic_cell_side_angstrom": 11.19, "positions_angstrom": {"Al": [[6.001, 8.776, 6.663], [4.855, 10.224, 8.876], [4.314, 5.577, 5.13], [0.115, 10.002, 8.53], [9.943, 3.286, 2.657], [8.843, 7.966, 7.124], [9.034, 0.797, 9.519], [9.139, 7.396, 11.163], [2.263, 4.418, 2.953], [7.891, 4.746, 0.676]], "B": [[10.346, 6.666, 5.12], [1.375, 2.594, 1.945], [10.41, 9.941, 11.145], [8.409, 2.199, 0.528], [4.037, 8.381, 1.693], [0.56, 8.072, 10.269], [7.66, 3.219, 4.005]], "O": [[2.405, 2.126, 7.413], [9.154, 4.789, 1.986], [5.008, 0.492, 10.13], [1.974, 5.678, 1.82], [2.838, 8.037, 1.135], [2.911, 1.94, 10.029], [7.447, 0.376, 5.431], [4.024, 9.119, 2.825], [7.519, 5.009, 8.197], [2.939, 0.07, 0.45], [8.802, 5.617, 10.585], [6.784, 7.255, 7.112], [1.311, 1.066, 5.206], [8.177, 0.528, 8.061], [11.057, 2.553, 7.026], [1.679, 10.986, 2.819], [8.983, 3.029, 4.075], [2.655, 2.937, 2.071], [6.529, 5.261, 1.7], [0.706, 9.726, 4.903], [0.875, 1.591, 1.171], [3.385, 5.915, 10.759], [5.346, 6.196, 3.759], [3.265, 10.488, 4.861], [9.8, 2.315, 9.42], [3.061, 4.689, 4.413], [5.398, 5.082, 6.419], [10.326, 5.968, 3.932], [10.562, 8.973, 7.168], [9.229, 6.94, 5.785], [9.736, 7.251, 1.6], [9.403, 2.219, 1.408], [7.792, 6.711, 3.262], [8.142, 0.882, 11.158], [1.121, 8.824, 9.341], [5.484, 11.183, 3.637], [4.347, 8.653, 7.573], [9.345, 10.019, 0.876], [7.111, 4.509, 4.079], [3.112, 10.721, 9.136], [6.665, 10.093, 0.847], [0.507, 3.417, 2.72], [7.94, 0.191, 2.707], [6.733, 2.253, 3.816], [10.45, 8.482, 10.678], [9.108, 7.151, 8.658], [3.439, 4.189, 8.748], [5.28, 6.01, 8.91], [1.003, 6.929, 10.848], [5.566, 9.022, 9.858], [5.87, 10.559, 7.419], [0.388, 7.15, 5.496], [7.504, 7.802, 11.097], [10.171, 10.646, 9.801], [2.841, 6.741, 8.278], [0.671, 0.13, 7.606], [5.191, 7.981, 1.096], [7.859, 9.385, 6.744], [7.591, 3.169, 0.12], [10.083, 4.695, 8.354], [0.494, 10.272, 0.491], [3.548, 7.021, 5.871], [5.503, 8.998, 5.043], [0.976, 3.448, 9.223], [1.98, 8.646, 6.898]], "P": [[3.191, 7.735, 7.144], [6.628, 5.672, 3.179], [3.493, 0.525, 10.254]], "Si": [[2.305, 6.606, 0.586], [4.598, 9.907, 4.102], [7.409, 10.951, 6.924], [0.562, 8.637, 6.07], [2.442, 2.941, 8.807], [1.051, 1.44, 6.775], [8.022, 10.849, 1.178], [9.311, 6.266, 2.73], [3.747, 5.696, 9.225], [6.223, 5.792, 7.588], [1.462, 0.089, 1.246], [10.727, 3.218, 8.49], [6.919, 0.648, 3.908], [8.858, 5.577, 8.898], [1.759, 10.887, 4.429], [6.221, 8.713, 0.083]]}}, "structure_relaxed_by_dft": {"cubic_cell_side_angstrom": 11.174, "positions_angstrom": {"Al": [[6.002, 8.775, 6.653], [4.836, 10.182, 8.854], [4.296, 5.582, 5.112], [0.116, 9.981, 8.52], [9.926, 3.294, 2.651], [8.803, 7.948, 7.123], [9.03, 0.804, 9.51], [9.132, 7.366, 11.119], [2.235, 4.396, 2.957], [7.851, 4.739, 0.666]], "B": [[10.32, 6.654, 5.115], [1.38, 2.585, 1.923], [10.402, 9.922, 11.131], [8.386, 2.196, 0.525], [4.017, 8.371, 1.69], [0.56, 8.047, 10.246], [7.645, 3.23, 4.0]], "O": [[2.414, 2.112, 7.414], [9.111, 4.782, 1.98], [5.014, 0.464, 10.126], [1.974, 5.651, 1.814], [2.816, 8.026, 1.132], [2.937, 1.93, 10.021], [7.431, 0.39, 5.417], [4.01, 9.109, 2.821], [7.521, 4.989, 8.162], [2.944, 0.066, 0.454], [8.787, 5.585, 10.565], [6.792, 7.259, 7.114], [1.308, 1.072, 5.2], [8.181, 0.539, 8.048], [11.05, 2.55, 7.027], [1.671, 10.977, 2.818], [8.971, 3.042, 4.072], [2.66, 2.92, 2.071], [6.504, 5.259, 1.699], [0.69, 9.718, 4.906], [0.868, 1.585, 1.149], [3.386, 5.916, 10.743], [5.33, 6.204, 3.752], [3.25, 10.461, 4.867], [9.791, 2.325, 9.426], [3.04, 4.681, 4.413], [5.389, 5.098, 6.399], [10.295, 5.965, 3.918], [10.542, 8.951, 7.173], [9.208, 6.92, 5.793], [9.729, 7.236, 1.574], [9.376, 2.226, 1.412], [7.769, 6.721, 3.241], [8.134, 0.873, 11.136], [1.133, 8.809, 9.33], [5.459, 0.004, 3.632], [4.345, 8.649, 7.564], [9.344, 10.011, 0.887], [7.092, 4.522, 4.067], [3.106, 10.702, 9.128], [6.664, 10.061, 0.84], [0.509, 3.423, 2.704], [7.919, 0.193, 2.703], [6.712, 2.266, 3.802], [10.431, 8.47, 10.648], [9.086, 7.142, 8.663], [3.454, 4.181, 8.737], [5.291, 6.011, 8.9], [0.989, 6.899, 10.828], [5.575, 8.991, 9.831], [5.866, 10.547, 7.416], [0.385, 7.14, 5.484], [7.492, 7.756, 11.096], [10.162, 10.636, 9.786], [2.852, 6.73, 8.257], [0.677, 0.118, 7.593], [5.172, 7.966, 1.092], [7.856, 9.384, 6.729], [7.56, 3.159, 0.111], [10.09, 4.698, 8.343], [0.509, 10.245, 0.484], [3.543, 7.025, 5.857], [5.495, 8.985, 5.037], [0.992, 3.438, 9.227], [1.976, 8.63, 6.893]], "P": [[3.191, 7.73, 7.13], [6.608, 5.679, 3.171], [3.505, 0.514, 10.247]], "Si": [[2.293, 6.589, 0.585], [4.583, 9.893, 4.098], [7.403, 10.951, 6.912], [0.554, 8.623, 6.069], [2.459, 2.931, 8.807], [1.057, 1.435, 6.771], [8.012, 10.831, 1.175], [9.289, 6.263, 2.71], [3.756, 5.69, 9.213], [6.225, 5.788, 7.572], [1.466, 0.085, 1.242], [10.727, 3.218, 8.491], [6.897, 0.659, 3.896], [8.851, 5.56, 8.883], [1.749, 10.872, 4.428], [6.215, 8.68, 0.082]]}}, "notes_on_the_results": {"known_limit": "Over the 6 cells of amorphous Si₄₄Al₂₇B₂₁P₈ oxide, 3 of the 45 B atoms have only two neighbours. The learned potential's fast quench often leaves such atoms, so boron's coordination here, and the properties that depend on it, needn't be a real glass's."}, "run_times": ["melt and quench on the learned potential PET-MAD-S 1.6 (with VASP's single points, to correct its pressure), 6 runs (98 to 101 atoms): 3,037 to 4,593 s each on 4 vCPUs (Intel Xeon).", "r²SCAN+rVV10 relaxation in VASP, 6 runs (98 to 101 atoms): 201 to 976 s each on 16 vCPUs (AMD EPYC, Intel Xeon).", "r²SCAN response to a field in VASP, 4 runs (98 to 101 atoms): 621 to 1,449 s each on 16 vCPUs (AMD EPYC, Intel Xeon).", "r²SCAN response to a field in VASP (again, by damped steps, as the Born charges had missed their sum rule) (101 atoms): 2,565 s on 16 vCPUs (AMD EPYC).", "r²SCAN+rVV10 force constants in VASP, 4 runs (98 to 101 atoms): 587 to 829 s each on 16 vCPUs (AMD EPYC, Intel Xeon).", "r²SCAN+rVV10 elastic constants in VASP, 6 runs (98 to 101 atoms): 579 to 1,985 s each on 16 vCPUs (AMD EPYC, Intel Xeon).", "HSE06 levels in VASP, 4 runs (98 to 101 atoms): 108 to 122 s each on 16 vCPUs (AMD EPYC).", "r²SCAN optical spectrum in VASP, 4 runs (98 to 101 atoms): 397 to 816 s each on 16 vCPUs (AMD EPYC, Intel Xeon)."]}